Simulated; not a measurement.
{"kind": "the pinning of a ferroelectric domain wall by a point defect", "material": "HfO₂", "phase": "the polar orthorhombic phase (Pca2₁), with its long axis a, its polar and spacer layers of oxygen stacked along b, and its polar axis c. Its non-polar parent is taken as the cubic fluorite", "condition": "on its own relaxed lattice", "wall": "180° wall on (100), with the tetragonal pattern kept and the polar layers in register", "domains": "B is A under the operation (−a,b,−c) about a cation's site of the cubic fluorite. The tetragonal pattern is the oxygen columns' alternating shift along a.", "route": "As the wall moves, each oxygen stays within its own tetrahedron of cations.", "defect": "a vacancy of O, with a charge of +1", "site": "at (0.25, 0.75, 0.25) of the non-polar parent's cell. The oxygen's site has 3 cation neighbours in A and 3 in B", "method": "Plane-wave PAW DFT at 0 K, with no applied field and no zero-point energy, in our DFT code, whose builds are named with the runs below. The main method is r²SCAN+rVV10, on whose forces the structures were relaxed. The periodic cell has 192 sites and two walls, and is 42 Å long. Its vectors are held at the clean cell's, midway through a step. The defect repeats every 7.1 Å along the wall, one to 51 Å², and every energy is for that area. A uniform background balances its charge, with no correction. Its images make a charged sheet, whose field can attract a wall that is more polarisable than a domain. One wall was put at 6 places, 2.6 Å apart. At each, the defect began on its own site, wherever the switching had carried that, and its diffusion wasn't searched. Deep in a domain the defect lies 10.5 Å or more from either wall. Each time DFT relaxed it, the learned potential PET-MAD then relaxed 11 shaken copies, and DFT tried the lowest other forms that it found, and those from the wall's other places, if any. PET-MAD also relaxed up to 22 starts each time with one nearby oxygen moved by about 1 Å. DFT tried up to three low forms from those, and any like forms from the other places, short of a hop, which lowered none of the structures. Switching carries the defect along, and a wall that leaves it behind wasn't calculated. A wall's stated distance leaves out any slide or lean of under a fifth of a step. At its lowest place, the host's moves and any empty site count from a clean cell whose wall lies only about there, which can shift them by 0.1 Å or more. A climbing elastic band joins each place to the next. It began on the clean wall's path, and on another too where PET-MAD found a lower one from other orders of the moving rows. The values in r²SCAN, PBEsol, LDA and HSE06 are single points on the main method's structures, stretched to each one's own lattice, which tend to agree better than separate relaxations would. Our DFT code's energies are on a shifted 2×2×1 k-mesh, at a cutoff of 540 eV (510 in HSE06). Its search for lower electronic states was on for each of those points, and the defect's were spin-polarised.", "numerical_checks": "For 55 cases in AlN, GaN and ZnO, a cell of 1.5 or 2 times the area, with longer columns, changed 54 bindings by 0.012 eV on average (7% of their mean size, and 0.15 eV at most, though some under 0.04 eV rose by half or more), and one by 0.22 eV, or 46% (GaN's N vacancy with a charge of +3, which took another form in the wider cell). But the barrier through the defect, less the clean wall's, fell in 46 of the 47 that have one, on average by about 100% of its mean size, and in nine enough to change its sign. For three defects in PbTiO₃, at 2.25 times the area, those two changes were 27% and 87%. For six at HfO₂'s Pbca wall, at twice the area, they were 7% and 104%, and for a charged vacancy the second changed sign. At another of HfO₂'s (010) walls three bindings fell by 8 to 38%, most for a charged vacancy that had held the wall partway through a step. So barriers, and such bindings, hold only for the cell that is named. Other walls of fluorites, and the niobates, hadn't been compared so. In 16 cases VASP's bindings on the same structures differed by 4% on average. Three times as many shaken copies changed none of 15 defects in AlN, HfO₂ and PbTiO₃ by over 1 meV, but shakes can miss a lower form altogether. Only fluorites can have had such starts, and the method says if they did. ", "series": ["The 180° wall on (100), with the tetragonal pattern kept and the polar layers in register, moving so that each oxygen stays within its own tetrahedron of cations, in HfO₂, on its own relaxed lattice, with a defect at (0.25, 0.75, 0.25) of the non-polar parent's cell, in a supercell of 192 sites, changing the defect", "The 180° wall on (100), with the tetragonal pattern kept and the polar layers in register, moving so that each oxygen stays within its own tetrahedron of cations, with a vacancy of O, with a charge of +1, at (0.25, 0.75, 0.25) of the non-polar parent's cell, in a supercell of 192 sites, changing the crystal"], "lab_check": "No measured wall energy, barrier or binding energy was found for HfO₂ or ZrO₂, so these values are unchecked. Of the first twelve 180° walls calculated in Hf₀.₅Zr₀.₅O₂, the main method's lowest is the one that is locally Pbca, which is the one that has been imaged (PMC8814215). That is a weak test, since earlier calculations agree. A preprint's line scans find more La at two of HfO₂'s walls than in the domains (arXiv:2603.15041), and our mark, set beforehand, was that La paired with a vacancy binds by over 0.05 eV at more than half of the walls. It does so at four of the six that were calculated, one of them by only 0.07 eV, and the other two give no binding, since the vacancy hops. That too is weak, as it tests only a sign, and our rule for telling a hop was settled after those runs.", "doubts": ["A free wall's step shifts one domain by 0.7 Å against the other. The fixed cell hinders that, which favours places midway through a step.", "Some of these results are doubtful; see the notes after them."], "frame": "The wall lies in the xy plane, with the domain A above it and B below, and a step moves it upwards, so that B grows. From the non-polar parent, A's cations are shifted against its anions towards +x, and B's towards −x, and at a 90° wall both towards +z as well. A row is a line of atoms along x.", "meanings": "The binding energy is how far the lowest of the wall's places lies below the defect deep in the domain that it prefers. It's about zero or negative for a defect that repels the wall. It's counted from the named site, and another may be far lower even in a domain. The highest climb is the largest rise from any place to a later one as the wall passes, where steps beyond those calculated are taken to have the clean barrier.", "binding_energy_eV": {"r²SCAN+rVV10": 0.254, "r²SCAN": 0.211, "PBEsol": 0.195, "LDA": 0.227, "HSE06": 0.202}, "energy_deep_in_B_less_that_deep_in_A_eV": {"r²SCAN+rVV10": -0.004, "r²SCAN": -0.005, "PBEsol": -0.004, "LDA": -0.003, "HSE06": -0.005}, "clean_wall's_barrier_eV": {"r²SCAN+rVV10": 0.308, "r²SCAN": 0.321, "PBEsol": 0.32, "LDA": 0.316, "HSE06": 0.337}, "barrier_of_the_step_through_the_defect_upwards_and_downwards_eV": {"r²SCAN+rVV10": [0.082, 0.06], "r²SCAN": [0.099, 0.1], "PBEsol": [0.087, 0.094], "LDA": [0.071, 0.057], "HSE06": [0.115, 0.142]}, "highest_climb_to_pass_the_defect_upwards_and_downwards_eV": {"r²SCAN+rVV10": [0.562, 0.566], "r²SCAN": [0.532, 0.537], "PBEsol": [0.515, 0.519], "LDA": [0.543, 0.546], "HSE06": [0.539, 0.544]}, "agreement": "The methods agree on the sign of the defect's binding energy to the wall, and span 23% of the largest value. The methods agree on the sign of the barrier of the step through the defect, as the mean of its two directions, less the clean wall's, and span 17% of the largest value. The methods agree on the sign of the highest climb to pass the defect, in the harder direction, less the clean wall's barrier, and span 23% of the largest value.", "as_the_wall_passes": {"states": ["defect deep in A", "wall 5.3 Å below the defect", "top of band 1", "wall 0.0 Å below the defect", "top of band 2", "wall 2.6 Å above the defect", "top of band 3", "wall 5.2 Å above the defect", "top of band 4", "wall 7.8 Å above the defect", "defect deep in B"], "energies_eV": {"r²SCAN+rVV10": [0.0, 0.013, 0.306, -0.258, -0.176, -0.236, 0.156, -0.08, 0.261, -0.032, -0.004], "r²SCAN": [0.0, 0.014, 0.317, -0.214, -0.115, -0.215, 0.194, -0.069, 0.281, -0.029, -0.005], "PBEsol": [0.0, 0.014, 0.317, -0.192, -0.104, -0.199, 0.187, -0.074, 0.278, -0.031, -0.004], "LDA": [0.0, 0.013, 0.313, -0.23, -0.159, -0.216, 0.149, -0.088, 0.265, -0.035, -0.003], "HSE06": [0.0, 0.014, 0.332, -0.18, -0.066, -0.207, 0.204, -0.071, 0.291, -0.03, -0.005]}}, "in_r²SCAN+rVV10": {"clean_wall_energy_mJ_per_m2": 276, "single_domain": {"lattice_Å": {"a": 5.231, "b": 5.018, "c": 5.043}, "change_of_polarisation_as_the_wall_passes_by_Berry_phases_µC_per_cm2": 108.0}, "deep_in_A": {"a vacancy of O": {"distances_of_the_nearest_counter_ions_from_the_empty_site_Å": [2.09, 2.23, 2.24, 3.24]}, "furthest_move_of_a_host_atom": "O, by 0.17 Å"}, "deep_in_B": {"a vacancy of O": {"distances_of_the_nearest_counter_ions_from_the_empty_site_Å": [2.09, 2.23, 2.24, 3.25]}, "furthest_move_of_a_host_atom": "O, by 0.18 Å"}, "at_the_lowest_of_the_wall's_places": {"a vacancy of O": {"distances_of_the_nearest_counter_ions_from_the_empty_site_Å": [2.01, 2.09, 2.33, 2.94]}, "furthest_move_of_a_host_atom": "O, by 0.26 Å"}}, "from_the_last_filled_level_to_the_first_empty_one_on_the_k-mesh_deep_in_A_deep_in_B_and_at_the_lowest_place_eV": {"about": "The charged sheet bends the bands across this cell, which can narrow these by 1 eV or more, and in a squat cell its images can widen them. So they're neither the crystal's gap nor a lone defect's level.", "r²SCAN+rVV10": [1.47, 1.46, 1.55], "HSE06": [2.05, 2.05, 2.14], "with_the_walls_and_no_defect": {"r²SCAN+rVV10": 4.85, "HSE06": 6.02}}, "structure_in_r²SCAN+rVV10": {"about": "The atoms within 3.9 Å of the defect at the lowest of the wall's places, in Å from it.", "atoms": ["Hf -1.240 1.251 0.967", "Hf 1.377 -1.403 0.705", "O -0.086 2.202 -0.598", "Hf 1.133 1.045 -1.754", "O 2.359 -0.362 -0.942", "O 0.205 -0.562 -2.510", "O -2.433 -0.238 -0.858", "O -0.048 -2.531 -0.568", "O -0.402 0.201 2.596", "O 2.142 0.256 1.546", "Hf -1.445 -1.643 -1.970", "O 0.086 -2.396 2.013", "O 0.069 2.631 1.971", "O -2.917 0.212 1.606", "O 2.482 2.245 -0.427", "O -2.564 2.255 -0.347", "O 2.479 -2.762 -0.347", "Hf 1.358 1.250 3.266", "O -2.561 -2.773 -0.427", "O -0.186 2.070 -3.236"]}, "notes_on_the_results": {"doubts": ["From 1 of its places all or part of the flat wall leant or moved, as it relaxed or in the search for lower forms.", "The clean barrier in this cell is 12% below that of the same wall in its narrowest cell, for equal areas."]}, "run_times": ["r²SCAN+rVV10 relaxation of the unit cell in our DFT code, with starts or steps proposed by the learned potential PET-MAD, and its Berry phases (12 atoms): 73 s on 8 vCPUs (AMD EPYC).", "r²SCAN+rVV10 relaxations and elastic bands of a clean wall in our DFT code, with starts or steps proposed by the learned potential PET-MAD (96 atoms): 3,454 s on 8 vCPUs (AMD EPYC).", "r²SCAN+rVV10 single points in our DFT code, with a search for lower electronic states (96 atoms): 697 s on 8 vCPUs (AMD EPYC).", "r²SCAN+rVV10 relaxations and elastic bands of the clean wall in the defect's cell, in our DFT code, with starts or steps proposed by the learned potential PET-MAD (192 atoms): 4,536 s on 32 vCPUs (AMD EPYC).", "r²SCAN+rVV10 relaxations of the defect with the wall at one place, in our DFT code, with starts or steps proposed by the learned potential PET-MAD, 8 runs (191 atoms): 492 to 1,393 s each on 32 vCPUs (AMD EPYC, Intel Xeon).", "r²SCAN+rVV10 relaxations in our DFT code, where the defect's forms at the wall's places differed, from each other's (191 atoms): 1,438 s on 32 vCPUs (AMD EPYC).", "a search by the learned potential PET-MAD for forms of the defect with one anion moved far, and r²SCAN+rVV10 relaxations in our DFT code of any low ones, 8 runs (191 atoms): 170 to 793 s each on 32 vCPUs (AMD EPYC, Intel Xeon).", "r²SCAN+rVV10 elastic bands of one step of the wall, in our DFT code, with starts or steps proposed by the learned potential PET-MAD, 4 runs (191 atoms): 1,790 to 3,963 s each on 32 vCPUs (AMD EPYC, Intel Xeon).", "r²SCAN+rVV10 single points in our DFT code, with a search for lower electronic states, 2 runs (191 to 192 atoms): 1,574 to 4,418 s each on 32 vCPUs (AMD EPYC 9755, Intel Xeon).", "r²SCAN relaxation of the unit cell in our DFT code, with starts or steps proposed by the learned potential PET-MAD, and its Berry phases (12 atoms): 61 s on 8 vCPUs (AMD EPYC).", "r²SCAN single points in our DFT code, with a search for lower electronic states, 2 runs (191 to 192 atoms): 1,126 to 4,897 s each on 32 vCPUs (AMD EPYC, AMD EPYC 9755).", "PBEsol relaxation of the unit cell in our DFT code, with starts or steps proposed by the learned potential PET-MAD, and its Berry phases (12 atoms): 63 s on 8 vCPUs (AMD EPYC).", "PBEsol single points in our DFT code, with a search for lower electronic states, 2 runs (191 to 192 atoms): 591 to 1,884 s each on 32 vCPUs (Intel Xeon).", "LDA relaxation of the unit cell in our DFT code, with starts or steps proposed by the learned potential PET-MAD, and its Berry phases (12 atoms): 55 s on 8 vCPUs (AMD EPYC).", "LDA single points in our DFT code, with a search for lower electronic states, 2 runs (191 to 192 atoms): 341 to 2,666 s each on 32 vCPUs (Intel Xeon).", "HSE06 relaxation of the unit cell in our DFT code, with starts or steps proposed by the learned potential PET-MAD (12 atoms): 63 s on 8 vCPUs (AMD EPYC).", "HSE06 single points in our DFT code, with a search for lower electronic states (192 atoms): 3,770 s on 60 vCPUs (AMD EPYC).", "HSE06 single points in our DFT code, with a search for lower electronic states (191 atoms): 601 s on one H100."]}